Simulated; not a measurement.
{"formula": "CaEuCd2Pb2", "space_group": "P3m1", "property": "band gap", "method": {"name": "HSE06, without phonons or spin–orbit coupling", "program": "dft", "known_error": "In our tests HSE06 closed several narrow gaps, of up to 0.3 eV, and an optical one of 0.75 eV. A zero can also be false where the real crystal has a lower symmetry."}, "notes": ["The remaining notes are on the crystal's structure and ground state.", "r²SCAN puts Eu's filled 4f levels too high, which narrows the gap of a compound of divalent Eu or closes it, and its volume can be 5% too small.", "r²SCAN can choose the wrong magnetic order in a metal."], "caution": "The crystal's structure or ground state is in some doubt; see the notes after the results.", "structure": {"cell": {"a": 4.977, "c": 7.958}, "sites": [["Ca", "1a", 0, 0, 0], ["Eu", "1a", 0, 0, 0.4992], ["Cd", "1b", "1/3", "2/3", 0.1934], ["Cd", "1c", "2/3", "1/3", 0.7021], ["Pb", "1b", "1/3", "2/3", 0.7967], ["Pb", "1c", "2/3", "1/3", 0.2918]], "relaxed_in": "r²SCAN", "starting_structure": "a calculated one from the Open Quantum Materials Database"}, "values": {"band_gap_eV": 0.0}, "ground_state": {"method": "r²SCAN", "program": "dft", "energy_above_hull_meV_per_atom": 0, "band_gap_eV": 0.0, "band_gap_with_spin_orbit_eV": 0.0, "magnetic_order": "antiferromagnetic", "kind_of_order_is_decided_in_this_method": false}, "notes_on_the_results": {"notes": ["The valence and conduction bands overlap, by at least 0.31 eV.", "The remaining notes are on the crystal's structure and ground state.", "The magnetic order is undecided, since the lowest states are too close to rank with confidence."]}, "run_times": {"this_property": ["HSE06 single point with band energies (12 atoms, 72 k-points, bands at 4 k-points, spin-polarised): 4.5 min on 16 vCPUs (Intel Xeon).", "HSE06 single point with band energies (12 atoms, 72 k-points, bands at 4 k-points, spin-polarised): 2.4 min on 32 vCPUs (Intel Xeon).", "PBEsol+U single point, 2 runs (12 atoms, 9 k-points, spin-polarised): 10 to 12 s each on 4 vCPUs (Intel Xeon).", "PBEsol+U search for the lowest filling of the orbitals (12 atoms, 9 k-points, spin-polarised, light settings): 23 s on 4 vCPUs (Intel Xeon).", "Together these used 2.5 vCPU-hours."]}}